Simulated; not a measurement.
{"formula": "Sr2SnO4", "space_group": "P4_2/ncm", "property": "surface energy and band edges", "of": {"face": "(1 0 0)", "termination": "half a plane of O, with O at 1.23 Å beneath it as cut"}, "method": {"name": "r²SCAN on a slab, with HSE06 for the band edges that are marked so", "program": "dft", "known_error": "In our tests on ten faces, ionisation energies were on average 0.4 eV off in HSE06 and 0.8 in r²SCAN, and up to 1.1 and 1.7 too low (MgO), and seven faces' affinities 0.3 and 0.4 eV off on average, and up to 0.9 and 1.2; the surface energy is untested."}, "notes": ["The band edges are the crystal's own, and leave out the face's states in the gap.", "The cut leaves half of one plane on each side, and a face that ends in a whole plane can have very different values.", "The slab is bare and stoichiometric. A learned potential (PET-OMat) chose its cut and starting positions, from which r²SCAN relaxed it, with its middle held. A reconstruction may have been missed.", "The values leave out spin–orbit coupling.", "The remaining notes are on the crystal's structure and ground state.", "The gap in r²SCAN is typically 20 to 30% too narrow, by our tests."], "values": {"surface_energy_J_per_m2": 1.09, "ionisation_energy_eV": 6.35, "electron_affinity_eV": 2.72, "ionisation_energy_hse06_eV": 7.06, "electron_affinity_hse06_eV": 2.49, "gap_at_face_eV": 2.86, "filled_surface_states_above_valence_top_eV": 0.31, "empty_surface_states_below_conduction_bottom_eV": 0.45, "tensile_surface_stress_averaged_over_directions_N_per_m": 0.9, "outer_atoms_move_out_from_slab_middle_A": {"O": -0.37}}, "structure": {"origin_choice": 2, "cell": {"a": 5.772, "c": 12.501}, "sites": [["Sr", "8i", 0.0117, 0.0117, 0.1468], ["Sn", "4c", 0, 0, 0.5], ["O", "4a", 0.75, 0.25, 0], ["O", "4e", 0.25, 0.25, 0.4752], ["O", "8i", 0.0365, 0.0365, 0.6628]], "relaxed_in": "r²SCAN", "starting_structure": "a calculated one from the Materials Project", "slab": {"atoms": 84, "thickness_A": 17.3, "surface_cell": {"a": 5.77, "b": 12.5, "gamma": 90.0}}}, "ground_state": {"method": "r²SCAN", "program": "dft", "energy_above_hull_meV_per_atom": 0, "magnetic_order": "none"}, "notes_on_the_results": {"notes": ["The cut breaks 16.6 Sr–O (2.62 to 2.90 Å) and 5.5 Sn–O (2.04 to 2.06 Å) bonds per nm², besides 5.5 Sr–O (3.17 Å) contacts, for the two new faces together."]}, "run_times": {"this_property": ["The learned potential PET-OMat, first guess at the structure, which DFT may not use (28 atoms): 11 s on 4 vCPUs (AMD EPYC).", "The learned potential PET-OMat, screening and relaxations of candidate slabs, 4 runs: from 85 s (at most 128 atoms, 1 face) to 9.9 min (at most 128 atoms, 11 faces) on 16 vCPUs, summing to 18 min.", "r²SCAN relaxation in a fixed cell, 6 runs (cell with vacuum): from 45 s (56 atoms, 9 k-points, 3 steps) to 16 min (140 atoms, 4 k-points, 6 steps) on 16 vCPUs (AMD EPYC), summing to 33 min.", "r²SCAN single point, 7 runs: from 24 s (28 atoms, 9 k-points, cell with vacuum) to 2.0 min (84 atoms, 2 k-points, cell with vacuum) on 4 vCPUs, summing to 6.6 min.", "r²SCAN single point, 6 runs (cell with vacuum): from 23 s (56 atoms, 16 k-points) to 5.0 min (140 atoms, 6 k-points) on 16 vCPUs, summing to 14 min.", "r²SCAN single point with band energies, 3 runs (cell with vacuum): from 2.4 min (56 atoms, 16 k-points, bands at 17 k-points) to 24 min (140 atoms, 6 k-points, bands at 14 k-points) on 16 vCPUs, summing to 34 min.", "r²SCAN single point with band energies (28 atoms, 16 k-points, bands at 1 k-point): 27 s on 4 vCPUs (Intel Xeon).", "HSE06 single point with band energies (28 atoms, 16 k-points, bands at 1 k-point): 1.9 min on 16 vCPUs (AMD EPYC).", "HSE06 single point, 3 runs (cell with vacuum): from 90 s (28 atoms, 9 k-points) to 17 min (84 atoms, 2 k-points) on 16 vCPUs (AMD EPYC), summing to 26 min.", "Together these used 34 vCPU-hours.", "These runs were for 3 cuts of its faces together."]}}